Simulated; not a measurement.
{"material": "amorphous Ge₇Te₈₇Se₆", "family": "infrared chalcogenide glasses", "design": {"base": "Te", "second": "Se", "second_percent": 6, "third": "Ge", "third_percent": 7, "fourth": null, "fourth_percent": 0}, "nominal_atomic_percent": {"Ge": 7.0, "Se": 6.0, "Te": 87.0}, "method": "One cell of this glass, which learned potentials quenched from the melt and DFT then relaxed. One cell's values scatter about the glass's. The melts were cooled under a load, which was chosen to bring six trial glasses near their measured densities. So fast a quench leaves more disorder than a real glass has, and the composition may really crystallise or unmix. VASP then calculated the cells in r²SCAN+rVV10 at one k-point, without spin. A cell counts as relaxed if no force is over 0.15 eV/Å. A learned potential proposes how the ions follow a strain or a field, and directions in which it slides are pinned. That can leave one cell's modulus a fifth too high. The moduli are Voigt's averages, an upper bound. Neighbours are counted within 0.4 Å of the sum of their covalent radii but not across four-membered rings, and their means are over the atoms. The mean bond length averages each kind of bond's median. The formation energy is from the elements' crystals and molecules, whose runs had their own cutoff and k-meshes, with no correction. The electrons' responses are plain r²SCAN's. The spectrum is of independent electrons on a finer mesh, with the empty bands raised by HSE06's shift. Tauc's line is fitted where α is 100,000 to 400,000 per cm. The index is at 1550 nm, from that spectrum alone. The index leaves out the defects' absorption, below the Tauc gap or under 0.25 eV in r²SCAN. A nearly gapless cell's index can be a fifth from the others'.", "check_against_measurements": {"summary": "Against measurements on chalcogenide films and glasses, this method's mean error, and its root-mean-square error in a change, were: density 3% low and 4% (32 cases, and 1 with no value); Young's modulus 14% low and 20% (32 cases); index 7% high and 11% (18 cases); dielectric constant κ 4% high and 24% (8 cases, and 2 with no value); Tauc gap 22% low and 29% (27 cases). Over amorphous materials of all sorts, they were 1% high and 2% for 50 bond lengths, and 1% high and 13% for 53 coordination numbers. Between like materials the Tauc gap did no better than predicting no change. There were too few cases to judge dielectric constant κ. No formation energy or thermal conductivity was compared.", "properties": {"density": {"bar": "met", "least_change_taken_as_resolved": "10%"}, "Young's modulus": {"bar": "missed, with an error in a change of 20%, against a bar of 13% and 44% for predicting no change", "least_change_taken_as_resolved": "22%"}, "refractive index": {"bar": "missed, with an error in a change of 11%, against a bar of 3.5% and 22% for predicting no change", "least_change_taken_as_resolved": "13%"}, "mean bond length": {"bar": "missed, with an error in a change of 2.7% among films, against a bar of 2% and 22% for predicting no change", "least_change_taken_as_resolved": "4%"}, "mean coordination number": {"bar": "missed, with an error in a change of 13% (15% among films), against a bar of 10% and 69% for predicting no change", "least_change_taken_as_resolved": "17%"}}, "failed": {"Tauc gap, between like materials": "an error in a change of 29%, against a bar of 9% and 24% for predicting no change"}}, "atoms_in_the_cell": {"Ge": 7, "Se": 6, "Te": 87}, "density_g_per_cm3": 5.668, "youngs_modulus_gpa": 20.882, "mean_coordination": 2.46, "mean_bond_length_angstrom": 2.807, "formation_energy_ev_per_atom": 0.099, "bulk_modulus_gpa": 16.814, "shear_modulus_gpa": 8.075, "failures": [], "structure_from_the_learned_potential": {"cubic_cell_side_angstrom": 15.159, "positions_angstrom": {"Ge": [[15.032, 0.671, 1.855], [5.08, 13.819, 0.637], [13.639, 0.293, 5.182], [14.824, 3.701, 0.056], [6.758, 1.914, 0.769], [11.487, 5.116, 1.541], [0.428, 3.997, 11.765]], "Se": [[13.866, 5.202, 1.636], [0.739, 5.248, 13.749], [7.063, 12.516, 11.185], [0.52, 15.024, 4.011], [1.291, 2.536, 1.354], [13.857, 14.175, 7.166]], "Te": [[12.513, 1.351, 1.768], [1.236, 13.653, 9.852], [6.842, 11.98, 7.046], [13.608, 2.735, 6.091], [7.18, 10.428, 1.706], [13.497, 5.183, 8.918], [8.676, 2.343, 2.468], [13.4, 1.928, 13.945], [1.362, 11.352, 12.504], [4.172, 12.019, 11.861], [10.192, 8.117, 13.871], [6.32, 4.249, 14.835], [13.217, 10.949, 13.707], [11.011, 7.727, 1.464], [1.686, 6.254, 2.96], [4.165, 9.604, 3.425], [8.823, 6.278, 7.326], [0.893, 9.353, 5.69], [4.75, 7.646, 11.947], [2.87, 8.149, 7.243], [13.794, 14.029, 11.378], [5.661, 1.62, 12.174], [12.631, 6.085, 5.276], [0.986, 0.654, 8.074], [11.101, 2.353, 7.191], [10.476, 7.85, 5.659], [1.528, 5.482, 5.617], [10.709, 11.199, 1.844], [14.287, 7.842, 7.509], [8.128, 11.294, 13.153], [8.222, 0.872, 6.095], [5.976, 8.919, 5.714], [14.879, 10.204, 2.363], [8.521, 6.861, 2.734], [6.999, 13.169, 2.808], [13.107, 11.461, 9.84], [12.458, 10.309, 3.828], [2.709, 10.264, 0.856], [11.573, 14.645, 3.825], [2.75, 13.106, 2.115], [0.783, 11.616, 7.856], [7.62, 0.063, 10.163], [5.157, 14.123, 8.534], [5.104, 5.79, 8.229], [4.324, 12.301, 4.361], [4.047, 5.127, 10.77], [10.24, 1.153, 11.224], [5.611, 10.893, 14.581], [13.007, 12.843, 0.578], [6.385, 6.082, 4.9], [8.397, 10.359, 5.181], [8.843, 8.017, 11.098], [1.106, 8.74, 11.481], [1.066, 5.487, 9.749], [4.928, 3.132, 7.233], [5.421, 0.148, 6.048], [14.184, 8.769, 0.012], [10.073, 4.019, 14.814], [1.556, 1.655, 12.051], [2.532, 2.932, 5.612], [10.725, 4.445, 3.945], [5.717, 8.959, 9.766], [3.08, 1.902, 9.709], [9.195, 10.05, 9.193], [7.614, 0.047, 14.29], [10.271, 6.015, 9.709], [0.438, 14.065, 15.157], [10.905, 12.414, 5.785], [10.483, 11.937, 10.87], [9.201, 13.939, 1.143], [12.121, 0.316, 9.059], [4.461, 6.682, 2.23], [7.451, 3.779, 11.605], [2.856, 7.5, 0.069], [6.821, 3.112, 4.438], [9.172, 13.647, 7.581], [7.788, 2.737, 8.982], [11.533, 5.716, 13.065], [3.385, 10.5, 8.739], [4.626, 1.035, 1.908], [13.625, 8.251, 12.081], [11.29, 14.382, 12.965], [11.997, 9.297, 8.153], [3.678, 14.338, 13.27], [13.06, 3.479, 11.424], [6.916, 7.645, 0.631], [3.92, 3.213, 13.767]]}}, "structure_relaxed_by_dft": {"cubic_cell_side_angstrom": 15.241, "positions_angstrom": {"Ge": [[15.152, 0.732, 1.907], [4.971, 13.857, 0.558], [13.823, 0.298, 5.194], [14.784, 3.785, 0.155], [6.674, 1.914, 0.756], [11.484, 5.238, 1.552], [0.308, 4.029, 11.934]], "Se": [[13.863, 5.292, 1.774], [0.652, 5.299, 13.908], [7.208, 12.522, 10.903], [0.653, 15.163, 4.038], [1.205, 2.704, 1.484], [14.152, 14.419, 7.311]], "Te": [[12.621, 1.258, 1.976], [1.428, 13.867, 9.998], [7.014, 12.114, 6.848], [13.64, 2.811, 5.871], [7.192, 10.419, 1.645], [13.608, 4.942, 8.864], [8.649, 2.355, 2.395], [13.321, 2.003, 14.135], [1.254, 11.225, 12.689], [4.019, 11.897, 11.996], [10.157, 8.246, 14.024], [6.183, 4.226, 14.833], [13.418, 10.944, 13.836], [10.959, 7.85, 1.473], [1.777, 6.28, 3.173], [4.007, 9.586, 3.502], [8.87, 6.442, 7.345], [0.817, 9.556, 5.967], [4.595, 7.874, 12.128], [2.958, 8.242, 7.319], [13.972, 14.26, 11.374], [5.533, 1.496, 12.141], [12.642, 6.13, 5.218], [1.144, 0.651, 8.084], [11.13, 2.396, 7.031], [10.728, 8.067, 5.878], [1.736, 5.296, 5.747], [10.992, 11.446, 1.902], [14.596, 7.388, 7.391], [8.124, 11.455, 13.003], [8.373, 0.923, 6.063], [5.903, 8.998, 5.832], [14.995, 9.877, 2.342], [8.495, 6.991, 2.792], [6.991, 13.176, 2.61], [13.322, 11.852, 10.023], [12.578, 10.266, 3.926], [2.687, 10.204, 0.886], [11.802, 14.433, 4.015], [2.596, 13.143, 1.989], [0.844, 11.733, 7.986], [7.586, 0.044, 10.139], [5.156, 14.201, 8.71], [5.088, 5.84, 8.397], [4.336, 12.234, 4.256], [4.056, 5.27, 10.94], [10.181, 1.299, 11.157], [5.655, 10.862, 14.486], [13.283, 12.83, 0.624], [6.354, 6.228, 5.005], [8.299, 10.327, 5.073], [8.858, 8.305, 11.114], [0.956, 8.568, 11.539], [0.955, 5.471, 9.857], [5.086, 3.051, 7.328], [5.516, 0.182, 6.252], [14.106, 8.62, 0.134], [10.135, 4.169, 14.84], [1.438, 1.686, 12.082], [2.845, 2.788, 5.526], [10.592, 4.626, 3.942], [5.775, 9.167, 10.027], [3.131, 2.21, 9.858], [9.646, 10.13, 9.134], [7.547, 0.078, 14.333], [9.955, 6.026, 9.89], [0.668, 14.343, 15.199], [11.257, 12.365, 6.052], [10.615, 12.199, 10.86], [9.195, 13.967, 1.035], [12.071, 0.502, 8.942], [4.574, 6.565, 2.323], [7.288, 3.726, 11.69], [2.967, 7.42, 0.138], [7.011, 3.144, 4.516], [9.296, 13.664, 7.587], [7.906, 2.861, 9.064], [11.582, 5.892, 13.136], [3.564, 10.654, 8.676], [4.544, 0.942, 1.834], [13.472, 8.362, 11.375], [11.364, 14.617, 12.802], [12.418, 8.819, 8.577], [3.654, 14.327, 13.25], [13.03, 3.466, 11.652], [6.881, 7.639, 0.644], [3.811, 3.087, 13.795]]}}, "run_times": ["melt and quench on a learned NEP in LAMMPS, and an anneal on PET-MAD-S 1.6, 6 runs (100 atoms): 640 to 907 s each on 4 vCPUs (AMD EPYC, Intel Xeon).", "r²SCAN+rVV10 relaxation in VASP, 6 runs (100 atoms): 1,234 to 3,375 s each on 16 vCPUs (AMD EPYC, Intel Xeon).", "a step, with no result, 4 runs: 105 to 169 s each on 16 vCPUs (AMD EPYC).", "r²SCAN+rVV10 elastic constants in VASP, 6 runs (100 atoms): 1,342 to 2,539 s each on 16 vCPUs (AMD EPYC, Intel Xeon).", "HSE06 levels in VASP, 4 runs (100 atoms): 200 to 333 s each on 16 vCPUs (AMD EPYC, Intel Xeon).", "r²SCAN optical spectrum in VASP, 4 runs (100 atoms): 695 to 965 s each on 16 vCPUs (AMD EPYC)."]}